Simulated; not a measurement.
{"formula": "HgZrI2", "space_group": "R3m", "property": "refractive index and optical absorption", "method": {"name": "r²SCAN+rVV10 by independent particles, moved to HSE06's gap, without excitons, local fields, phonons or spin–orbit coupling", "program": "dft", "known_error": "In our tests on 54 crystals with direct gaps over 1.2 eV, it missed the refractive index measured below the gap by 3% on average, while Abbe numbers were about a quarter too high, and absorption near the edge was often only half the measured."}, "notes": ["Coordinates of k are in the reciprocal axes of the conventional cell.", "The remaining notes are on the crystal's structure and ground state.", "With spin–orbit coupling a gap in r²SCAN+rVV10 is usually too narrow, so it needn't be nearer the real one than the gap without."], "caution": "Some of these results are doubtful; see the notes after them.", "values": {"refractive_index_at_long_wavelengths": 3.08, "electronic_permittivity": 9.47, "refractive_index_at_589_nm": 3.49, "refractive_index_at_589_nm_by_polarisation": {"across c": 3.96, "along c": 2.58}, "birefringence_at_long_wavelengths": 0.625, "birefringence_at_589_nm": 1.385, "abbe_number": null, "onset_of_direct_absorption_at_1_per_μm_eV": 1.65, "onset_above_band_gap_eV": 0.77, "onset_of_direct_absorption_at_10_per_μm_eV": 1.71, "direct_absorption_at_589_nm_per_μm": 56, "efficiency_of_an_ideal_solar_cell_0.5_μm_thick_by_direct_absorption_percent": 12.6}, "structure": {"cell": {"a": 3.759, "c": 32.376}, "sites": [["Hg", "3a", 0, 0, 0], ["Zr", "3a", 0, 0, 0.1583], ["I", "3a", 0, 0, 0.7644], ["I", "3a", 0, 0, 0.8855]], "relaxed_in": "r²SCAN+rVV10", "starting_structure": "a calculated one from the Alexandria database"}, "ground_state": {"method": "r²SCAN+rVV10", "program": "dft", "energy_above_hull_meV_per_atom": 104, "magnetic_order": "none"}, "notes_on_the_results": {"notes": ["Every transition is moved up by 0.33 eV, which makes the least direct gap 1.65 eV, as in HSE06. The band gap in HSE06 is 0.87 eV, and without phonons nothing is absorbed between the two.", "The transition across r²SCAN+rVV10's least direct gap, at a point near k = (0.13, 0.13, 1.5), is allowed: its Kane energy 2|p|²/m is 1.05 eV, as a mean over polarisations (1.6 across c and 0.02 along c).", "The polarisations' onsets lie close together: their spread, from where one reaches 1 per μm to where all do, is 0.05 eV.", "Up to 9 eV, the mean ε₂, smoothed by 0.1 eV, has peaks of 16 at 2.1 eV, 7.2 at 3.5 eV and 7.4 at 6.2 eV.", "Light of 589 nm lies above the direct gap, so the index there is the real part of a complex one, which we haven't tested and which can change fast with the wavelength. The mean index doesn't rise from 656 nm to 486, where it is 4.35 and 1.89, so it has no Abbe number.", "Sunlight (AM1.5G) offers 52.1 mA/cm² above the band gap of 0.87 eV, of which a film 500 nm thick on a mirror, with no reflection at its front, absorbs 24.1 by direct transitions. With only the radiative loss of a perfect absorber with that gap, a film's efficiency would be 12.6%. With so indirect a gap a real film also absorbs with a phonon's help, as silicon does, and could be far more efficient.", "Spin–orbit coupling, which is left out, narrows the least direct gap by 0.07 eV, and may move the onsets by as much.", "The onsets share the error of HSE06's gap. In our tests on 27 semiconductors to which it gave under 1 eV, HSE06 missed the measured gap by 0.2 eV on average.", "The remaining notes are on the crystal's structure and ground state.", "The crystal's strongest bonds, judged by their lengths, formed layers before its relaxation, and now form a three-dimensional network.", "At its size, the gap in r²SCAN+rVV10 is typically 20 to 40% too narrow, by our tests, and can be under half the real one."]}, "run_times": {"this_property": ["HSE06 single point with band energies (4 atoms, 98 k-points, bands at 5 k-points): 19 s on 16 vCPUs (AMD EPYC).", "r²SCAN+rVV10 single point with independent-particle optics (4 atoms, 338 k-points, 169-point k-mesh for the optics, 62 bands, k·p interpolation between the k-points): 57 s on 4 vCPUs (Intel Xeon).", "r²SCAN+rVV10 single point with independent-particle optics (4 atoms, 338 k-points, 1 k-point for the optics, 13 empty bands): 42 s on 4 vCPUs (Intel Xeon).", "Together these used 12 vCPU-minutes."]}}